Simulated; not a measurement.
{"formula": "LiPbP3O9", "space_group": "P-1", "property": "orbital make-up of the electronic states", "method": {"name": "r²SCAN, with Löwdin's projections of the states", "program": "our DFT code", "known_error": "In our tests on 61 crystals, our DFT code and VASP agreed within 0.05 eV on a centre and 1 point on a share nine times in ten, but another choice of orbitals often changes a share by 10 to 60% of itself, and typically moves a centre by 0.1 eV, or by 0.3 for an early metal's d and 0.7 for a metal's p."}, "notes": ["Our DFT code projects the states on free atoms' orbitals, made orthogonal by Löwdin's method, and our own script averages over energy, so counts and shares are approximate.", "A shell's centre is the mean energy of the middle 80% of its filled states, over all its element's atoms, and its marks are the means around their 10% and 90% points. Its count includes its share of the bonds, so a formally empty shell has one too.", "Energies are from the valence-band top, and states are counted down to −12 eV, or −17 for Pb 6s. A shell may have gaps between its marks, so its centre is a mean and needn't be a level. Weight in a distant band can pull a mark far out, and the centre too.", "The shares of the highest filled and the lowest empty state are means over any states that are degenerate with them. Those within 0.3 eV can differ, since a flatter band nearby can outweigh that state.", "The rest of the states lies in shells that aren't named, such as most elements' outer s, or in no orbital, as between the atoms. Most metals' empty p shells aren't projected on, so their neighbours' counts and shares take in part of that weight.", "These states are calculated without spin–orbit coupling, which would split Pb 6p.", "The remaining notes are on the crystal's structure and ground state.", "The gap in r²SCAN is typically 20 to 30% too narrow, by our tests.", "With spin–orbit coupling a gap in r²SCAN is usually too narrow, so it needn't be nearer the real one than the gap without."], "caution": "Some of these results are doubtful; see the notes after them.", "structure": {"cell": {"a": 6.793, "b": 7.267, "c": 7.432, "alpha": 83.64, "beta": 79.53, "gamma": 82.07}, "sites": [["Li", "2i", 0.04, 0.1739, 0.1724], ["Pb", "2i", 0.4754, 0.7699, 0.8476], ["P", "2i", 0.0857, 0.6132, 0.2163], ["P", "2i", 0.2664, 0.842, 0.4395], ["P", "2i", 0.3489, 0.2808, 0.7719], ["O", "2i", 0.1262, 0.7464, 0.0491], ["O", "2i", 0.1415, 0.4098, 0.2027], ["O", "2i", 0.1494, 0.3517, 0.6924], ["O", "2i", 0.18, 0.6675, 0.3829], ["O", "2i", 0.2047, 0.8498, 0.6417], ["O", "2i", 0.233, 0.0095, 0.3103], ["O", "2i", 0.3243, 0.1138, 0.908], ["O", "2i", 0.4332, 0.4334, 0.8417], ["O", "2i", 0.4922, 0.2255, 0.5839]], "relaxed_in": "r²SCAN", "starting_structure": "a measured one from the Crystallography Open Database"}, "values": {"filled_shells": {"Pb 6s": {"electrons_per_atom": 1.9, "centre_eV": -4.43, "lower_mark_eV": -7.3, "upper_mark_eV": -0.2}, "Pb 6p": {"electrons_per_atom": 0.8, "centre_eV": -3.81, "lower_mark_eV": -6.3, "upper_mark_eV": -1.5}, "P 3p": {"electrons_per_atom": 1.1, "centre_eV": -5.95, "lower_mark_eV": -10.5, "upper_mark_eV": -2.3}, "O 2p": {"electrons_per_atom": 5.0, "centre_eV": -3.18, "lower_mark_eV": -7.4, "upper_mark_eV": -0.9}}, "shares_within_0.3_eV_of_the_valence_band_top_percent": {"O 2p": 73, "Pb 6s": 22, "P 3p": 1, "Pb 6p": 1, "the rest": 3}, "shares_within_0.3_eV_of_the_conduction_band_bottom_percent": {"Pb 6p": 76, "O 2p": 8, "P 3p": 2, "the rest": 15}, "shares_of_the_highest_filled_state_percent": {"O 2p": 73, "Pb 6s": 23, "P 3p": 1, "Pb 6p": 1, "the rest": 3}, "shares_of_the_lowest_empty_state_percent": {"Pb 6p": 75, "O 2p": 7, "P 3p": 1, "Pb 6s": 1, "the rest": 16}}, "ground_state": {"method": "r²SCAN", "program": "our DFT code", "energy_above_hull_meV_per_atom": 1, "magnetic_order": "none"}, "notes_on_the_results": {"notes": ["What a shell has below the lowest energy that is counted, as in the 2s bands of N, O and F, is left out, so its count can be short. That limit may run through a band here, so the marks and centres of P 3p may depend on it."]}, "run_times": {"this_property": ["Our DFT code, r²SCAN single point with density of states (28 atoms, 4×4×4 k-mesh, 576-point k-mesh for the density of states): 89 s on 16 vCPUs (AMD EPYC)."]}}